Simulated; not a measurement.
{"material": "amorphous Ti₀.₆Ga₀.₄O₁.₈ on GaN", "family": "amorphous insulators on GaN and silicon carbide", "design": {"channel": "GaN", "host": "Ti", "guest": "Ga", "share": 0.4, "nitrogen": 0}, "what": "one periodic stack of amorphous Ti₀.₆Ga₀.₄O₁.₈ and GaN(0001), with two interfaces", "formula": "Ga136Ti24H18N120O81", "method": "Quenched from the melt with the learned potential PET-MAD, and partly relaxed in r²SCAN with the channel's inner planes held. The barriers use this stack's line-up, HSE06 edges for the channel, and dielectric-dependent PBE0 edges for the vibrating glass. The channel is two mirrored halves, whose backs are capped with hydrogen and face each other across a gap.", "check_against_measurements": {"summary": "Barriers for holes were compared with 18 photoemission values from three groups, mostly of simple oxides on GaN. A change of insulator within one group's values was 0.63 eV off, against 1.03 eV for predicting no change, but among the metal oxides alone it was hardly better than predicting no change. Barriers for electrons failed the same check (1.6 eV off, no better than no change), and oxynitrides, the interface's own dipole and the other properties are unchecked.", "properties": {"barrier for holes": {"bar": "missed, with an error in a change of 0.63 eV, where 0.5 was allowed and predicting no change gives 1.03", "least_change_taken_as_resolved": "0.65 eV"}}, "failed": {"barrier for electrons": "an error in a change of 1.63 eV, against a bar of 0.50 and 1.60 for predicting no change"}}, "caveats": ["The hybrid's gaps of these glasses can miss those of real films by about 2 eV either way. Silica's is 9.9 eV against a measured 8.9 (Afanas'ev and Stesmans, 2000), and MgO's barriers on GaN are 2.3 eV for holes and 0.1 for electrons, against a measured 1.2 and 2.8 (Supardan and colleagues, 2019)."], "caution": "Some of these results are doubtful; see the notes after them.", "against_photoemission": "This very pair wasn't compared. In the check's TiO₂ on GaN, the insulator's conduction edge over the channel's valence edge is 0.53 eV above one group's measured value, and the barrier for holes is 0.34 eV above one group's measured value. This design may miss by another amount.", "quench_ps": 13.8, "barriers_ev": {"electrons": 1.151, "holes": 0.85}, "r2scan_gap_at_one_k_point_ev": 2.281, "largest_force_left_ev_angstrom": 0.07, "structure_from_learned_potential": {"lattice_angstrom": [[9.567, 5.524, 0.0], [-9.567, 5.524, 0.0], [0.0, 0.0, 46.449]], "sites_fractional": [["Ga", 0.9987, 0.4981, 0.6033], ["Ga", 0.1599, 0.8288, 0.6053], ["Ga", 0.9942, 0.9923, 0.6056], ["Ga", 0.1572, 0.3244, 0.6015], ["Ga", 0.3321, 0.663, 0.6042], ["Ga", 0.3263, 0.1592, 0.6027], ["Ga", 0.4958, 0.493, 0.6021], ["Ga", 0.666, 0.8376, 0.6065], ["Ga", 0.4958, 0.0009, 0.6031], ["Ga", 0.6683, 0.3323, 0.6043], ["Ga", 0.8323, 0.6649, 0.6038], ["Ga", 0.832, 0.1678, 0.6032], ["N", 0.1669, 0.6657, 0.5908], ["N", 0.3264, 0.9921, 0.5895], ["N", 0.1588, 0.1589, 0.5896], ["N", 0.3291, 0.4941, 0.5895], ["N", 0.499, 0.833, 0.5916], ["N", 0.4979, 0.326, 0.5902], ["N", 0.6623, 0.6668, 0.5916], ["N", 0.8318, 0.9998, 0.5909], ["N", 0.6644, 0.1658, 0.5897], ["N", 0.8322, 0.4995, 0.5897], ["N", 0.9965, 0.8297, 0.5895], ["N", 0.9965, 0.3328, 0.5888], ["Ga", 0.1669, 0.6671, 0.5486], ["Ga", 0.332, 0.9982, 0.548], ["Ga", 0.1652, 0.1649, 0.5479], ["Ga", 0.3328, 0.4994, 0.5478], ["Ga", 0.5005, 0.8333, 0.5488], ["Ga", 0.5, 0.3318, 0.5481], ["Ga", 0.6667, 0.6676, 0.5487], ["Ga", 0.8337, 0.9999, 0.5487], ["Ga", 0.6665, 0.1669, 0.548], ["Ga", 0.8332, 0.5001, 0.548], ["Ga", 0.0002, 0.8333, 0.5482], ["Ga", 0.9993, 0.3334, 0.5474], ["N", 0.0, 0.5, 0.5344], ["N", 0.1667, 0.8333, 0.5344], ["N", 0.0, 0.0, 0.5344], ["N", 0.1667, 0.3333, 0.5344], ["N", 0.3333, 0.6667, 0.5344], ["N", 0.3333, 0.1667, 0.5344], ["N", 0.5, 0.5, 0.5344], ["N", 0.6667, 0.8333, 0.5344], ["N", 0.5, 0.0, 0.5344], ["N", 0.6667, 0.3333, 0.5344], ["N", 0.8333, 0.6667, 0.5344], ["N", 0.8333, 0.1667, 0.5344], ["Ga", 0.0, 0.5, 0.4922], ["Ga", 0.1667, 0.8333, 0.4922], ["Ga", 0.0, 0.0, 0.4922], ["Ga", 0.1667, 0.3333, 0.4922], ["Ga", 0.3333, 0.6667, 0.4922], ["Ga", 0.3333, 0.1667, 0.4922], ["Ga", 0.5, 0.5, 0.4922], ["Ga", 0.6667, 0.8333, 0.4922], ["Ga", 0.5, 0.0, 0.4922], ["Ga", 0.6667, 0.3333, 0.4922], ["Ga", 0.8333, 0.6667, 0.4922], ["Ga", 0.8333, 0.1667, 0.4922], ["N", 0.1667, 0.6667, 0.4784], ["N", 0.3333, 1.0, 0.4784], ["N", 0.1667, 0.1667, 0.4784], ["N", 0.3333, 0.5, 0.4784], ["N", 0.5, 0.8333, 0.4784], ["N", 0.5, 0.3333, 0.4784], ["N", 0.6667, 0.6667, 0.4784], ["N", 0.8333, 1.0, 0.4784], ["N", 0.6667, 0.1667, 0.4784], ["N", 0.8333, 0.5, 0.4784], ["N", 0.0, 0.8333, 0.4784], ["N", 1.0, 0.3333, 0.4784], ["Ga", 0.1667, 0.6667, 0.4363], ["Ga", 0.3333, 1.0, 0.4363], ["Ga", 0.1667, 0.1667, 0.4363], ["Ga", 0.3333, 0.5, 0.4363], ["Ga", 0.5, 0.8333, 0.4363], ["Ga", 0.5, 0.3333, 0.4363], ["Ga", 0.6667, 0.6667, 0.4363], ["Ga", 0.8333, 1.0, 0.4363], ["Ga", 0.6667, 0.1667, 0.4363], ["Ga", 0.8333, 0.5, 0.4363], ["Ga", 0.0, 0.8333, 0.4363], ["Ga", 1.0, 0.3333, 0.4363], ["N", 0.0, 0.5, 0.4225], ["N", 0.1667, 0.8333, 0.4225], ["N", 0.0, 0.0, 0.4225], ["N", 0.1667, 0.3333, 0.4225], ["N", 0.3333, 0.6667, 0.4225], ["N", 0.3333, 0.1667, 0.4225], ["N", 0.5, 0.5, 0.4225], ["N", 0.6667, 0.8333, 0.4225], ["N", 0.5, 0.0, 0.4225], ["N", 0.6667, 0.3333, 0.4225], ["N", 0.8333, 0.6667, 0.4225], ["N", 0.8333, 0.1667, 0.4225], ["Ga", 0.0, 0.5, 0.3804], ["Ga", 0.1667, 0.8333, 0.3804], ["Ga", 0.0, 0.0, 0.3804], ["Ga", 0.1667, 0.3333, 0.3804], ["Ga", 0.3333, 0.6667, 0.3804], ["Ga", 0.3333, 0.1667, 0.3804], ["Ga", 0.5, 0.5, 0.3804], ["Ga", 0.6667, 0.8333, 0.3804], ["Ga", 0.5, 0.0, 0.3804], ["Ga", 0.6667, 0.3333, 0.3804], ["Ga", 0.8333, 0.6667, 0.3804], ["Ga", 0.8333, 0.1667, 0.3804], ["N", 0.1667, 0.6667, 0.3666], ["N", 0.3333, 1.0, 0.3666], ["N", 0.1667, 0.1667, 0.3666], ["N", 0.3333, 0.5, 0.3666], ["N", 0.5, 0.8333, 0.3666], ["N", 0.5, 0.3333, 0.3666], ["N", 0.6667, 0.6667, 0.3666], ["N", 0.8333, 1.0, 0.3666], ["N", 0.6667, 0.1667, 0.3666], ["N", 0.8333, 0.5, 0.3666], ["N", 0.0, 0.8333, 0.3666], ["N", 1.0, 0.3333, 0.3666], ["H", 0.3333, 1.0, 0.3447], ["H", 0.1667, 0.1667, 0.3447], ["H", 0.3333, 0.5, 0.3447], ["H", 0.5, 0.8333, 0.3447], ["H", 0.6667, 0.6667, 0.3447], ["H", 0.6667, 0.1667, 0.3447], ["H", 0.8333, 0.5, 0.3447], ["H", 0.0, 0.8333, 0.3447], ["H", 1.0, 0.3333, 0.3447], ["Ga", 0.0026, 0.5004, 0.9994], ["Ga", 0.1663, 0.8365, 0.0001], ["Ga", 0.9976, 0.005, 0.999], ["Ga", 0.1709, 0.3385, 0.0055], ["Ga", 0.3274, 0.6611, 0.0004], ["Ga", 0.3373, 0.1656, 0.999], ["Ga", 0.5041, 0.4995, 0.9999], ["Ga", 0.6686, 0.8358, 0.9987], ["Ga", 0.4997, 0.0002, 0.0011], ["Ga", 0.669, 0.3328, 0.0004], ["Ga", 0.8345, 0.6678, 0.9971], ["Ga", 0.8298, 0.1651, 0.0023], ["N", 0.1631, 0.6681, 0.014], ["N", 0.3327, 0.0007, 0.0148], ["N", 0.1698, 0.1684, 0.0126], ["N", 0.34, 0.5, 0.0151], ["N", 0.4981, 0.8288, 0.0126], ["N", 0.502, 0.3335, 0.0135], ["N", 0.6682, 0.6687, 0.0126], ["N", 0.8302, 0.9988, 0.0147], ["N", 0.6645, 0.1667, 0.0153], ["N", 0.8351, 0.5025, 0.013], ["N", 0.9978, 0.8373, 0.0122], ["N", 0.0014, 0.3331, 0.0142], ["Ga", 0.1658, 0.667, 0.0559], ["Ga", 0.3331, 0.0, 0.0561], ["Ga", 0.1672, 0.1654, 0.0559], ["Ga", 0.3357, 0.5012, 0.057], ["Ga", 0.5003, 0.8327, 0.0554], ["Ga", 0.5003, 0.3331, 0.0556], ["Ga", 0.6674, 0.6672, 0.0551], ["Ga", 0.8326, 0.999, 0.0562], ["Ga", 0.6658, 0.1668, 0.0566], ["Ga", 0.8335, 0.501, 0.0553], ["Ga", 0.9991, 0.8333, 0.055], ["Ga", 0.9994, 0.3337, 0.0567], ["N", 0.0, 0.5, 0.0697], ["N", 0.1667, 0.8333, 0.0697], ["N", 0.0, 0.0, 0.0697], ["N", 0.1667, 0.3333, 0.0697], ["N", 0.3333, 0.6667, 0.0697], ["N", 0.3333, 0.1667, 0.0697], ["N", 0.5, 0.5, 0.0697], ["N", 0.6667, 0.8333, 0.0697], ["N", 0.5, 0.0, 0.0697], ["N", 0.6667, 0.3333, 0.0697], ["N", 0.8333, 0.6667, 0.0697], ["N", 0.8333, 0.1667, 0.0697], ["Ga", 0.0, 0.5, 0.1118], ["Ga", 0.1667, 0.8333, 0.1118], ["Ga", 0.0, 0.0, 0.1118], ["Ga", 0.1667, 0.3333, 0.1118], ["Ga", 0.3333, 0.6667, 0.1118], ["Ga", 0.3333, 0.1667, 0.1118], ["Ga", 0.5, 0.5, 0.1118], ["Ga", 0.6667, 0.8333, 0.1118], ["Ga", 0.5, 0.0, 0.1118], ["Ga", 0.6667, 0.3333, 0.1118], ["Ga", 0.8333, 0.6667, 0.1118], ["Ga", 0.8333, 0.1667, 0.1118], ["N", 0.1667, 0.6667, 0.1256], ["N", 0.3333, 1.0, 0.1256], ["N", 0.1667, 0.1667, 0.1256], ["N", 0.3333, 0.5, 0.1256], ["N", 0.5, 0.8333, 0.1256], ["N", 0.5, 0.3333, 0.1256], ["N", 0.6667, 0.6667, 0.1256], ["N", 0.8333, 1.0, 0.1256], ["N", 0.6667, 0.1667, 0.1256], ["N", 0.8333, 0.5, 0.1256], ["N", 0.0, 0.8333, 0.1256], ["N", 1.0, 0.3333, 0.1256], ["Ga", 0.1667, 0.6667, 0.1677], ["Ga", 0.3333, 1.0, 0.1677], ["Ga", 0.1667, 0.1667, 0.1677], ["Ga", 0.3333, 0.5, 0.1677], ["Ga", 0.5, 0.8333, 0.1677], ["Ga", 0.5, 0.3333, 0.1677], ["Ga", 0.6667, 0.6667, 0.1677], ["Ga", 0.8333, 1.0, 0.1677], ["Ga", 0.6667, 0.1667, 0.1677], ["Ga", 0.8333, 0.5, 0.1677], ["Ga", 0.0, 0.8333, 0.1677], ["Ga", 1.0, 0.3333, 0.1677], ["N", 0.0, 0.5, 0.1815], ["N", 0.1667, 0.8333, 0.1815], ["N", 0.0, 0.0, 0.1815], ["N", 0.1667, 0.3333, 0.1815], ["N", 0.3333, 0.6667, 0.1815], ["N", 0.3333, 0.1667, 0.1815], ["N", 0.5, 0.5, 0.1815], ["N", 0.6667, 0.8333, 0.1815], ["N", 0.5, 0.0, 0.1815], ["N", 0.6667, 0.3333, 0.1815], ["N", 0.8333, 0.6667, 0.1815], ["N", 0.8333, 0.1667, 0.1815], ["Ga", 0.0, 0.5, 0.2237], ["Ga", 0.1667, 0.8333, 0.2237], ["Ga", 0.0, 0.0, 0.2237], ["Ga", 0.1667, 0.3333, 0.2237], ["Ga", 0.3333, 0.6667, 0.2237], ["Ga", 0.3333, 0.1667, 0.2237], ["Ga", 0.5, 0.5, 0.2237], ["Ga", 0.6667, 0.8333, 0.2237], ["Ga", 0.5, 0.0, 0.2237], ["Ga", 0.6667, 0.3333, 0.2237], ["Ga", 0.8333, 0.6667, 0.2237], ["Ga", 0.8333, 0.1667, 0.2237], ["N", 0.1667, 0.6667, 0.2374], ["N", 0.3333, 1.0, 0.2374], ["N", 0.1667, 0.1667, 0.2374], ["N", 0.3333, 0.5, 0.2374], ["N", 0.5, 0.8333, 0.2374], ["N", 0.5, 0.3333, 0.2374], ["N", 0.6667, 0.6667, 0.2374], ["N", 0.8333, 1.0, 0.2374], ["N", 0.6667, 0.1667, 0.2374], ["N", 0.8333, 0.5, 0.2374], ["N", 0.0, 0.8333, 0.2374], ["N", 1.0, 0.3333, 0.2374], ["H", 0.3333, 1.0, 0.2594], ["H", 0.1667, 0.1667, 0.2594], ["H", 0.3333, 0.5, 0.2594], ["H", 0.5, 0.8333, 0.2594], ["H", 0.6667, 0.6667, 0.2594], ["H", 0.6667, 0.1667, 0.2594], ["H", 0.8333, 0.5, 0.2594], ["H", 0.0, 0.8333, 0.2594], ["H", 1.0, 0.3333, 0.2594], ["Ga", 0.862, 0.6544, 0.9213], ["Ti", 0.4596, 0.8077, 0.89], ["O", 0.0796, 0.8549, 0.8169], ["O", 0.8373, 0.1992, 0.642], ["Ga", 0.5073, 0.3236, 0.9432], ["Ti", 0.8133, 0.7929, 0.6661], ["O", 0.9036, 0.981, 0.9071], ["O", 0.8812, 0.9888, 0.7539], ["O", 0.2468, 0.5637, 0.9676], ["Ti", 0.4979, 0.3016, 0.7256], ["O", 0.1386, 0.53, 0.7386], ["Ti", 0.3382, 0.9595, 0.9411], ["O", 0.7146, 0.6774, 0.7436], ["O", 0.3782, 0.0706, 0.9082], ["O", 0.294, 0.9763, 0.6885], ["O", 0.5031, 0.2686, 0.6866], ["O", 0.4116, 0.6425, 0.7224], ["O", 0.9558, 0.4452, 0.9615], ["Ti", 0.6668, 0.3801, 0.8784], ["O", 0.5501, 0.3747, 0.9058], ["Ga", 0.6023, 0.4354, 0.6644], ["O", 0.1677, 0.4484, 0.8293], ["O", 0.6623, 0.7577, 0.8397], ["O", 0.3528, 0.0049, 0.7943], ["O", 0.6967, 0.8712, 0.6469], ["O", 0.5091, 0.2605, 0.8499], ["O", 0.4507, 0.933, 0.8654], ["O", 0.9341, 0.828, 0.6961], ["O", 0.115, 0.8695, 0.759], ["Ti", 0.308, 0.9599, 0.758], ["O", 0.2852, 0.2174, 0.8104], ["O", 0.38, 0.7092, 0.8063], ["O", 0.1513, 0.3193, 0.6414], ["O", 0.7308, 0.5272, 0.8544], ["Ga", 0.8178, 0.2046, 0.8765], ["O", 0.8147, 0.6685, 0.958], ["O", 0.8654, 0.2068, 0.9151], ["O", 0.8297, 0.4669, 0.9109], ["O", 0.8982, 0.3881, 0.8643], ["Ti", 0.6089, 0.6684, 0.9367], ["O", 0.881, 0.2866, 0.7484], ["O", 0.4343, 0.4802, 0.8245], ["Ga", 0.5705, 0.63, 0.7162], ["O", 0.6934, 0.8323, 0.7017], ["O", 0.5186, 0.4925, 0.9591], ["Ti", 0.3096, 0.4647, 0.6551], ["O", 0.4832, 0.9894, 0.9621], ["O", 0.6435, 0.8911, 0.8954], ["O", 0.9161, 0.5724, 0.757], ["O", 0.0151, 0.7243, 0.8975], ["Ti", 0.9526, 0.4464, 0.7297], ["Ga", 0.7842, 0.6874, 0.8345], ["Ga", 0.208, 0.6296, 0.8292], ["O", 0.8204, 0.6612, 0.6435], ["O", 0.3609, 0.1667, 0.9594], ["Ga", 0.0799, 0.8304, 0.8613], ["O", 0.6778, 0.3981, 0.7349], ["O", 0.8806, 0.0758, 0.6905], ["O", 0.341, 0.6317, 0.6429], ["O", 0.2851, 0.4788, 0.7729], ["Ti", 0.4754, 0.6544, 0.8316], ["O", 0.6933, 0.3608, 0.6441], ["O", 0.2452, 0.0059, 0.8571], ["Ti", 0.8027, 0.9145, 0.8743], ["O", 0.118, 0.8049, 0.6448], ["O", 0.9779, 0.0576, 0.9621], ["Ti", 0.8429, 0.0348, 0.9387], ["O", 0.4418, 0.4304, 0.7298], ["O", 0.4943, 0.0311, 0.6416], ["O", 0.2521, 0.4186, 0.6911], ["O", 0.1107, 0.2576, 0.7305], ["O", 0.4632, 0.4449, 0.6415], ["O", 0.8375, 0.0723, 0.8574], ["Ti", 0.7308, 0.5347, 0.764], ["Ga", 0.2662, 0.6435, 0.7698], ["O", 0.132, 0.6522, 0.794], ["Ti", 0.1607, 0.9916, 0.6656], ["Ga", 0.2347, 0.0337, 0.8176], ["Ti", 0.835, 0.3213, 0.6677], ["O", 0.3382, 0.812, 0.7475], ["O", 0.9942, 0.4973, 0.6431], ["Ga", 0.2695, 0.6163, 0.9311], ["O", 0.1789, 0.859, 0.9609], ["O", 0.3844, 0.6638, 0.8633], ["Ga", 0.8443, 0.8627, 0.7273], ["O", 0.6442, 0.597, 0.6833], ["O", 0.8902, 0.5112, 0.6929], ["Ti", 0.4383, 0.0857, 0.8726], ["O", 0.5026, 0.9171, 0.6926], ["O", 0.8329, 0.6673, 0.7975], ["O", 0.2794, 0.1071, 0.6401], ["O", 0.9118, 0.835, 0.8576], ["Ti", 0.0222, 0.7318, 0.7851], ["O", 0.5973, 0.4124, 0.7883], ["O", 0.334, 0.8041, 0.9187], ["Ti", 0.8206, 0.3173, 0.9413], ["Ti", 0.2096, 0.3527, 0.8042], ["Ti", 0.701, 0.9868, 0.6796], ["Ga", 0.9585, 0.1744, 0.7566], ["Ti", 0.0674, 0.2279, 0.6917], ["O", 0.1243, 0.5163, 0.9065], ["Ti", 0.0081, 0.5432, 0.8855], ["O", 0.0478, 0.2261, 0.7913], ["O", 0.6897, 0.8459, 0.9573], ["O", 0.6838, 0.1602, 0.6861], ["Ti", 0.4777, 0.0705, 0.6773], ["O", 0.794, 0.1554, 0.9635], ["O", 0.9708, 0.3429, 0.6937], ["Ga", 0.27, 0.4456, 0.732], ["O", 0.1852, 0.6813, 0.6895], ["O", 0.6636, 0.3199, 0.9595], ["O", 0.1177, 0.6783, 0.8554], ["O", 0.4023, 0.1269, 0.7401], ["Ga", 0.4782, 0.3402, 0.8182], ["O", 0.1455, 0.1218, 0.6871], ["O", 0.7171, 0.6821, 0.9074], ["O", 0.9741, 0.9457, 0.6445], ["Ga", 0.3522, 0.7617, 0.7084], ["O", 0.6448, 0.1958, 0.883], ["O", 0.4496, 0.6494, 0.9203], ["Ti", 0.0359, 0.6393, 0.6692]]}, "structure_after_r2scan": {"lattice_angstrom": [[9.567, 5.524, 0.0], [-9.567, 5.524, 0.0], [0.0, 0.0, 46.449]], "sites_fractional": [["Ga", 0.0016, 0.4997, 0.6032], ["Ga", 0.1617, 0.8292, 0.6057], ["Ga", 0.9972, 0.9931, 0.6057], ["Ga", 0.161, 0.3266, 0.6025], ["Ga", 0.3356, 0.6646, 0.6041], ["Ga", 0.3281, 0.1601, 0.6031], ["Ga", 0.4999, 0.4955, 0.6021], ["Ga", 0.6693, 0.8388, 0.6068], ["Ga", 0.4986, 0.0035, 0.6039], ["Ga", 0.6722, 0.3336, 0.6046], ["Ga", 0.8325, 0.666, 0.604], ["Ga", 0.834, 0.1669, 0.604], ["N", 0.1697, 0.6671, 0.5909], ["N", 0.3285, 0.9931, 0.59], ["N", 0.1611, 0.1607, 0.5899], ["N", 0.3319, 0.495, 0.5896], ["N", 0.5022, 0.8358, 0.592], ["N", 0.5007, 0.3269, 0.5907], ["N", 0.6644, 0.6691, 0.591], ["N", 0.8347, 0.0005, 0.591], ["N", 0.668, 0.1672, 0.5901], ["N", 0.8351, 0.5014, 0.5898], ["N", 0.9986, 0.8299, 0.5899], ["N", 0.9987, 0.3326, 0.5896], ["Ga", 0.1672, 0.6675, 0.5486], ["Ga", 0.3322, 0.9982, 0.5483], ["Ga", 0.1652, 0.1653, 0.5482], ["Ga", 0.3329, 0.4993, 0.5479], ["Ga", 0.501, 0.834, 0.549], ["Ga", 0.5003, 0.3318, 0.5483], ["Ga", 0.6669, 0.6681, 0.5486], ["Ga", 0.8339, 0.0, 0.5488], ["Ga", 0.667, 0.1671, 0.5483], ["Ga", 0.8335, 0.5005, 0.5482], ["Ga", 0.0002, 0.8332, 0.5484], ["Ga", 0.9996, 0.3331, 0.5479], ["N", 0.0, 0.5, 0.5344], ["N", 0.1667, 0.8333, 0.5344], ["N", 0.0, 0.0, 0.5344], ["N", 0.1667, 0.3333, 0.5344], ["N", 0.3333, 0.6667, 0.5344], ["N", 0.3333, 0.1667, 0.5344], ["N", 0.5, 0.5, 0.5344], ["N", 0.6667, 0.8333, 0.5344], ["N", 0.5, 0.0, 0.5344], ["N", 0.6667, 0.3333, 0.5344], ["N", 0.8333, 0.6667, 0.5344], ["N", 0.8333, 0.1667, 0.5344], ["Ga", 0.0, 0.5, 0.4922], ["Ga", 0.1667, 0.8333, 0.4922], ["Ga", 0.0, 0.0, 0.4922], ["Ga", 0.1667, 0.3333, 0.4922], ["Ga", 0.3333, 0.6667, 0.4922], ["Ga", 0.3333, 0.1667, 0.4922], ["Ga", 0.5, 0.5, 0.4922], ["Ga", 0.6667, 0.8333, 0.4922], ["Ga", 0.5, 0.0, 0.4922], ["Ga", 0.6667, 0.3333, 0.4922], ["Ga", 0.8333, 0.6667, 0.4922], ["Ga", 0.8333, 0.1667, 0.4922], ["N", 0.1667, 0.6667, 0.4784], ["N", 0.3333, 1.0, 0.4784], ["N", 0.1667, 0.1667, 0.4784], ["N", 0.3333, 0.5, 0.4784], ["N", 0.5, 0.8333, 0.4784], ["N", 0.5, 0.3333, 0.4784], ["N", 0.6667, 0.6667, 0.4784], ["N", 0.8333, 1.0, 0.4784], ["N", 0.6667, 0.1667, 0.4784], ["N", 0.8333, 0.5, 0.4784], ["N", 0.0, 0.8333, 0.4784], ["N", 1.0, 0.3333, 0.4784], ["Ga", 0.1667, 0.6667, 0.4363], ["Ga", 0.3333, 1.0, 0.4363], ["Ga", 0.1667, 0.1667, 0.4363], ["Ga", 0.3333, 0.5, 0.4363], ["Ga", 0.5, 0.8333, 0.4363], ["Ga", 0.5, 0.3333, 0.4363], ["Ga", 0.6667, 0.6667, 0.4363], ["Ga", 0.8333, 1.0, 0.4363], ["Ga", 0.6667, 0.1667, 0.4363], ["Ga", 0.8333, 0.5, 0.4363], ["Ga", 0.0, 0.8333, 0.4363], ["Ga", 1.0, 0.3333, 0.4363], ["N", 0.0, 0.5, 0.4225], ["N", 0.1667, 0.8333, 0.4225], ["N", 0.0, 0.0, 0.4225], ["N", 0.1667, 0.3333, 0.4225], ["N", 0.3333, 0.6667, 0.4225], ["N", 0.3333, 0.1667, 0.4225], ["N", 0.5, 0.5, 0.4225], ["N", 0.6667, 0.8333, 0.4225], ["N", 0.5, 0.0, 0.4225], ["N", 0.6667, 0.3333, 0.4225], ["N", 0.8333, 0.6667, 0.4225], ["N", 0.8333, 0.1667, 0.4225], ["Ga", 0.0, 0.5, 0.3804], ["Ga", 0.1667, 0.8333, 0.3804], ["Ga", 0.0, 0.0, 0.3804], ["Ga", 0.1667, 0.3333, 0.3804], ["Ga", 0.3333, 0.6667, 0.3804], ["Ga", 0.3333, 0.1667, 0.3804], ["Ga", 0.5, 0.5, 0.3804], ["Ga", 0.6667, 0.8333, 0.3804], ["Ga", 0.5, 0.0, 0.3804], ["Ga", 0.6667, 0.3333, 0.3804], ["Ga", 0.8333, 0.6667, 0.3804], ["Ga", 0.8333, 0.1667, 0.3804], ["N", 0.1667, 0.6667, 0.3666], ["N", 0.3333, 1.0, 0.3666], ["N", 0.1667, 0.1667, 0.3666], ["N", 0.3333, 0.5, 0.3666], ["N", 0.5, 0.8333, 0.3666], ["N", 0.5, 0.3333, 0.3666], ["N", 0.6667, 0.6667, 0.3666], ["N", 0.8333, 1.0, 0.3666], ["N", 0.6667, 0.1667, 0.3666], ["N", 0.8333, 0.5, 0.3666], ["N", 0.0, 0.8333, 0.3666], ["N", 1.0, 0.3333, 0.3666], ["H", 0.3333, 1.0, 0.3447], ["H", 0.1667, 0.1667, 0.3447], ["H", 0.3333, 0.5, 0.3447], ["H", 0.5, 0.8333, 0.3447], ["H", 0.6667, 0.6667, 0.3447], ["H", 0.6667, 0.1667, 0.3447], ["H", 0.8333, 0.5, 0.3447], ["H", 0.0, 0.8333, 0.3447], ["H", 1.0, 0.3333, 0.3447], ["Ga", 0.0035, 0.5024, 0.9996], ["Ga", 0.1689, 0.8398, 0.9995], ["Ga", 0.9976, 0.0073, 0.9983], ["Ga", 0.1714, 0.3393, 0.0048], ["Ga", 0.3299, 0.6638, 0.0004], ["Ga", 0.3395, 0.1687, 0.999], ["Ga", 0.5056, 0.5021, 0.9999], ["Ga", 0.6708, 0.8378, 0.999], ["Ga", 0.5015, 0.0025, 0.0015], ["Ga", 0.6706, 0.3349, 0.9998], ["Ga", 0.8361, 0.6699, 0.9972], ["Ga", 0.831, 0.1665, 0.0011], ["N", 0.165, 0.6705, 0.0138], ["N", 0.3346, 0.0032, 0.0148], ["N", 0.1708, 0.1697, 0.0125], ["N", 0.3402, 0.5011, 0.015], ["N", 0.5, 0.8315, 0.0128], ["N", 0.5044, 0.336, 0.0136], ["N", 0.6702, 0.6705, 0.0129], ["N", 0.8318, 0.0019, 0.0147], ["N", 0.6671, 0.1695, 0.015], ["N", 0.8361, 0.5042, 0.013], ["N", 0.9999, 0.84, 0.0119], ["N", 0.0021, 0.3344, 0.0139], ["Ga", 0.166, 0.6675, 0.0557], ["Ga", 0.3332, 0.0003, 0.056], ["Ga", 0.1673, 0.1656, 0.0557], ["Ga", 0.3356, 0.501, 0.0568], ["Ga", 0.5005, 0.8331, 0.0554], ["Ga", 0.5007, 0.3336, 0.0555], ["Ga", 0.6678, 0.6675, 0.0551], ["Ga", 0.8328, 0.9997, 0.056], ["Ga", 0.6663, 0.1673, 0.0563], ["Ga", 0.8334, 0.5011, 0.0552], ["Ga", 0.9995, 0.8338, 0.0547], ["Ga", 0.9992, 0.3335, 0.0564], ["N", 0.0, 0.5, 0.0697], ["N", 0.1667, 0.8333, 0.0697], ["N", 0.0, 0.0, 0.0697], ["N", 0.1667, 0.3333, 0.0697], ["N", 0.3333, 0.6667, 0.0697], ["N", 0.3333, 0.1667, 0.0697], ["N", 0.5, 0.5, 0.0697], ["N", 0.6667, 0.8333, 0.0697], ["N", 0.5, 0.0, 0.0697], ["N", 0.6667, 0.3333, 0.0697], ["N", 0.8333, 0.6667, 0.0697], ["N", 0.8333, 0.1667, 0.0697], ["Ga", 0.0, 0.5, 0.1118], ["Ga", 0.1667, 0.8333, 0.1118], ["Ga", 0.0, 0.0, 0.1118], ["Ga", 0.1667, 0.3333, 0.1118], ["Ga", 0.3333, 0.6667, 0.1118], ["Ga", 0.3333, 0.1667, 0.1118], ["Ga", 0.5, 0.5, 0.1118], ["Ga", 0.6667, 0.8333, 0.1118], ["Ga", 0.5, 0.0, 0.1118], ["Ga", 0.6667, 0.3333, 0.1118], ["Ga", 0.8333, 0.6667, 0.1118], ["Ga", 0.8333, 0.1667, 0.1118], ["N", 0.1667, 0.6667, 0.1256], ["N", 0.3333, 1.0, 0.1256], ["N", 0.1667, 0.1667, 0.1256], ["N", 0.3333, 0.5, 0.1256], ["N", 0.5, 0.8333, 0.1256], ["N", 0.5, 0.3333, 0.1256], ["N", 0.6667, 0.6667, 0.1256], ["N", 0.8333, 1.0, 0.1256], ["N", 0.6667, 0.1667, 0.1256], ["N", 0.8333, 0.5, 0.1256], ["N", 0.0, 0.8333, 0.1256], ["N", 1.0, 0.3333, 0.1256], ["Ga", 0.1667, 0.6667, 0.1677], ["Ga", 0.3333, 1.0, 0.1677], ["Ga", 0.1667, 0.1667, 0.1677], ["Ga", 0.3333, 0.5, 0.1677], ["Ga", 0.5, 0.8333, 0.1677], ["Ga", 0.5, 0.3333, 0.1677], ["Ga", 0.6667, 0.6667, 0.1677], ["Ga", 0.8333, 1.0, 0.1677], ["Ga", 0.6667, 0.1667, 0.1677], ["Ga", 0.8333, 0.5, 0.1677], ["Ga", 0.0, 0.8333, 0.1677], ["Ga", 1.0, 0.3333, 0.1677], ["N", 0.0, 0.5, 0.1815], ["N", 0.1667, 0.8333, 0.1815], ["N", 0.0, 0.0, 0.1815], ["N", 0.1667, 0.3333, 0.1815], ["N", 0.3333, 0.6667, 0.1815], ["N", 0.3333, 0.1667, 0.1815], ["N", 0.5, 0.5, 0.1815], ["N", 0.6667, 0.8333, 0.1815], ["N", 0.5, 0.0, 0.1815], ["N", 0.6667, 0.3333, 0.1815], ["N", 0.8333, 0.6667, 0.1815], ["N", 0.8333, 0.1667, 0.1815], ["Ga", 0.0, 0.5, 0.2237], ["Ga", 0.1667, 0.8333, 0.2237], ["Ga", 0.0, 0.0, 0.2237], ["Ga", 0.1667, 0.3333, 0.2237], ["Ga", 0.3333, 0.6667, 0.2237], ["Ga", 0.3333, 0.1667, 0.2237], ["Ga", 0.5, 0.5, 0.2237], ["Ga", 0.6667, 0.8333, 0.2237], ["Ga", 0.5, 0.0, 0.2237], ["Ga", 0.6667, 0.3333, 0.2237], ["Ga", 0.8333, 0.6667, 0.2237], ["Ga", 0.8333, 0.1667, 0.2237], ["N", 0.1667, 0.6667, 0.2374], ["N", 0.3333, 1.0, 0.2374], ["N", 0.1667, 0.1667, 0.2374], ["N", 0.3333, 0.5, 0.2374], ["N", 0.5, 0.8333, 0.2374], ["N", 0.5, 0.3333, 0.2374], ["N", 0.6667, 0.6667, 0.2374], ["N", 0.8333, 1.0, 0.2374], ["N", 0.6667, 0.1667, 0.2374], ["N", 0.8333, 0.5, 0.2374], ["N", 0.0, 0.8333, 0.2374], ["N", 1.0, 0.3333, 0.2374], ["H", 0.3333, 1.0, 0.2594], ["H", 0.1667, 0.1667, 0.2594], ["H", 0.3333, 0.5, 0.2594], ["H", 0.5, 0.8333, 0.2594], ["H", 0.6667, 0.6667, 0.2594], ["H", 0.6667, 0.1667, 0.2594], ["H", 0.8333, 0.5, 0.2594], ["H", 0.0, 0.8333, 0.2594], ["H", 1.0, 0.3333, 0.2594], ["Ga", 0.8812, 0.6727, 0.9212], ["Ti", 0.4949, 0.8368, 0.893], ["O", 0.1088, 0.8766, 0.8179], ["O", 0.8363, 0.1869, 0.6436], ["Ga", 0.5128, 0.3313, 0.9428], ["Ti", 0.8146, 0.7998, 0.6674], ["O", 0.9394, 0.0122, 0.9067], ["O", 0.8934, 0.0084, 0.7548], ["O", 0.2615, 0.5769, 0.9665], ["Ti", 0.5225, 0.3219, 0.7246], ["O", 0.1581, 0.5466, 0.7399], ["Ti", 0.3488, 0.974, 0.9411], ["O", 0.7336, 0.6984, 0.7453], ["O", 0.4062, 0.0976, 0.9096], ["O", 0.3043, 0.988, 0.6883], ["O", 0.525, 0.2905, 0.6857], ["O", 0.4313, 0.6587, 0.7248], ["O", 0.9622, 0.4523, 0.9615], ["Ti", 0.6848, 0.4067, 0.8797], ["O", 0.5666, 0.4018, 0.9068], ["Ga", 0.6344, 0.4647, 0.6625], ["O", 0.1954, 0.4714, 0.8311], ["O", 0.6882, 0.7841, 0.841], ["O", 0.3823, 0.0352, 0.7945], ["O", 0.7025, 0.8769, 0.6471], ["O", 0.534, 0.2834, 0.8511], ["O", 0.4922, 0.9643, 0.8681], ["O", 0.9458, 0.8479, 0.6963], ["O", 0.1443, 0.8959, 0.7599], ["Ti", 0.3366, 0.9834, 0.7585], ["O", 0.3094, 0.2405, 0.8121], ["O", 0.4011, 0.7301, 0.8079], ["O", 0.1656, 0.3283, 0.6425], ["O", 0.7576, 0.5551, 0.8559], ["Ga", 0.8399, 0.2286, 0.8763], ["O", 0.8198, 0.6721, 0.9579], ["O", 0.8847, 0.2245, 0.915], ["O", 0.8486, 0.4869, 0.9107], ["O", 0.9276, 0.4104, 0.8639], ["Ti", 0.6282, 0.6789, 0.9375], ["O", 0.9012, 0.3091, 0.7495], ["O", 0.4608, 0.5057, 0.8267], ["Ga", 0.5876, 0.6438, 0.7184], ["O", 0.7073, 0.8463, 0.7013], ["O", 0.5255, 0.4993, 0.9595], ["Ti", 0.3248, 0.4743, 0.6559], ["O", 0.4903, 0.9999, 0.9625], ["O", 0.6816, 0.9266, 0.9021], ["O", 0.94, 0.5963, 0.7577], ["O", 0.0363, 0.744, 0.898], ["Ti", 0.973, 0.469, 0.7307], ["Ga", 0.8098, 0.714, 0.835], ["Ga", 0.2256, 0.6483, 0.8291], ["O", 0.7994, 0.6542, 0.6432], ["O", 0.3668, 0.1746, 0.9596], ["Ga", 0.1049, 0.8515, 0.8617], ["O", 0.7008, 0.4224, 0.7355], ["O", 0.8943, 0.0921, 0.6919], ["O", 0.3471, 0.6359, 0.6427], ["O", 0.3063, 0.4964, 0.7744], ["Ti", 0.5003, 0.68, 0.8334], ["O", 0.711, 0.3681, 0.6441], ["O", 0.2749, 0.0255, 0.858], ["Ti", 0.8292, 0.9374, 0.8758], ["O", 0.1211, 0.8025, 0.6456], ["O", 0.9759, 0.0625, 0.962], ["Ti", 0.8486, 0.0463, 0.9362], ["O", 0.4582, 0.4433, 0.7311], ["O", 0.5058, 0.0475, 0.6423], ["O", 0.2681, 0.4329, 0.6923], ["O", 0.1279, 0.2734, 0.7319], ["O", 0.4812, 0.461, 0.6419], ["O", 0.8503, 0.0889, 0.8582], ["Ti", 0.7534, 0.557, 0.7649], ["Ga", 0.2896, 0.6619, 0.7705], ["O", 0.1529, 0.6708, 0.7942], ["Ti", 0.1604, 0.9955, 0.6668], ["Ga", 0.2618, 0.0563, 0.8185], ["Ti", 0.8485, 0.3273, 0.6673], ["O", 0.3614, 0.8316, 0.7488], ["O", 0.0061, 0.4951, 0.6429], ["Ga", 0.2912, 0.6344, 0.9304], ["O", 0.188, 0.868, 0.9605], ["O", 0.4216, 0.6953, 0.8663], ["Ga", 0.858, 0.8861, 0.7273], ["O", 0.6595, 0.6099, 0.6858], ["O", 0.9199, 0.5389, 0.6937], ["Ti", 0.4653, 0.1095, 0.8738], ["O", 0.523, 0.9385, 0.6933], ["O", 0.8597, 0.6931, 0.7983], ["O", 0.2751, 0.1065, 0.6402], ["O", 0.9389, 0.861, 0.8583], ["Ti", 0.0467, 0.7548, 0.7853], ["O", 0.6235, 0.4385, 0.79], ["O", 0.3538, 0.823, 0.9186], ["Ti", 0.8284, 0.3265, 0.9406], ["Ti", 0.2313, 0.3719, 0.8057], ["Ti", 0.7184, 0.01, 0.6784], ["Ga", 0.9762, 0.1946, 0.7581], ["Ti", 0.0828, 0.2441, 0.6929], ["O", 0.1443, 0.5336, 0.9067], ["Ti", 0.0297, 0.5631, 0.8858], ["O", 0.0683, 0.2475, 0.7927], ["O", 0.6964, 0.8477, 0.9586], ["O", 0.7001, 0.179, 0.6873], ["Ti", 0.4875, 0.087, 0.6781], ["O", 0.7963, 0.1622, 0.9624], ["O", 0.9863, 0.3586, 0.6938], ["Ga", 0.288, 0.4604, 0.7334], ["O", 0.2178, 0.6939, 0.6899], ["O", 0.6697, 0.3275, 0.959], ["O", 0.144, 0.7004, 0.8565], ["O", 0.434, 0.1434, 0.7379], ["Ga", 0.5026, 0.3656, 0.8197], ["O", 0.154, 0.1323, 0.6873], ["O", 0.7432, 0.7115, 0.9077], ["O", 0.9767, 0.9447, 0.6445], ["Ga", 0.3803, 0.7823, 0.71], ["O", 0.6724, 0.2276, 0.8855], ["O", 0.4729, 0.6706, 0.9213], ["Ti", 0.0674, 0.6428, 0.6694]]}, "definitions": "The barrier for holes is the channel's valence edge less the insulator's, and that for electrons is the insulator's conduction edge less the channel's. By our own rule, the glass's valence edge passes over one filled level for every 20 anions, which in oxides usually puts it 0.2 to 0.7 eV under the highest, and with nitrogen can put it further. Its conduction edge passes over up to as many empty levels that are spread over fewer than ten atoms.", "notes_on_the_results": {"known_limit": "Against 12 measured cases on GaN and SiC, ten of this method's conduction edges were within about 0.8 eV, as often high as low. MgO's was about 3 eV too low, and that of an oxide of Al and Ti 1.5 eV too high. So a change in the barrier for electrons between insulators was no better than predicting none. "}, "run_times": ["r²SCAN and HSE06 on the channel's crystal (4 atoms): 11 s on 16 vCPUs (Intel Xeon).", "melt, quench and vibrations of the glass with PET-MAD, 6 runs (112 atoms): 2,426 to 2,593 s each on 4 vCPUs (AMD EPYC).", "r²SCAN relaxation of the glass in the DFT code, 6 runs (112 atoms): 169 to 519 s each on 16 vCPUs (AMD EPYC).", "levels of the glass in the DFT code, once with HSE06 and twice with dielectric-dependent PBE0, 6 runs (112 atoms): 354 to 638 s each on 16 vCPUs (AMD EPYC).", "melt and quench of the insulator on the channel with PET-MAD, 10 runs (289 atoms): 743 to 1,578 s each on 16 vCPUs (AMD EPYC, Intel Xeon).", "r²SCAN relaxation of the stack in the DFT code, 10 runs (379 atoms): 341 to 715 s each on 16 vCPUs (AMD EPYC)."]}